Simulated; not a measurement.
{"formula": "Rb2HgTe2", "space_group": "Ibam", "property": "electric field gradients and quadrupole couplings", "method": {"name": "r²SCAN+rVV10", "program": "dft", "known_error": "These runs use's own PAW data, which differ from the ground state's."}, "notes": ["The gradients are for atoms at rest. Vzz is the tensor's principal value of largest size. A coupling is the size of eQVzz/h, for the isotope's tabulated quadrupole moment Q (Stone, IAEA, INDC(NDS)-0833, 2021).", "Spin–orbit coupling is left out, which can move the gradients at and beside Hg and Te. In our tests it moved some heavy elements' by next to nothing, and Bi's in Bi₂Se₃ by over half.", "We haven't compared a gradient at Hg with measurement, so the known error doesn't cover it.", "The remaining notes are on the crystal's structure and ground state.", "The gap in r²SCAN+rVV10 is typically 20 to 30% too narrow, by our tests.", "With spin–orbit coupling a gap in r²SCAN+rVV10 is usually too narrow, so it needn't be nearer the real one than the gap without."], "values": {"sites": {"Rb": {"Vzz_1e21_V_per_m2": 2.31, "asymmetry": 0.65, "isotope": "87Rb", "quadrupole_coupling_size_MHz": 7.46, "highest_NQR_line_MHz": 3.99}, "Hg": {"Vzz_1e21_V_per_m2": 2.74, "asymmetry": 0.45, "Vzz_axis": "along a", "isotope": "201Hg", "quadrupole_coupling_size_MHz": 25.7, "highest_NQR_line_MHz": 13.3}, "Te": {"Vzz_1e21_V_per_m2": -33.6, "asymmetry": 0.09}}}, "structure": {"cell": {"a": 7.546, "b": 14.697, "c": 7.384}, "sites": [["Rb", "8j", 0.1886, 0.3602, 0], ["Hg", "4a", 0, 0, 0.25], ["Te", "8j", 0.2011, 0.1102, 0]], "relaxed_in": "r²SCAN+rVV10", "starting_structure": "a calculated one, made by putting other elements into a structure from the Materials Project or the Crystallography Open Database and relaxing it with the learned potential PET-OMat"}, "ground_state": {"method": "r²SCAN+rVV10", "program": "dft", "energy_above_hull_meV_per_atom": 0, "magnetic_order": "none"}, "run_times": {"this_property": ["r²SCAN+rVV10 single point with electric field gradients (10 atoms, 96 k-points): 32 s on 4 vCPUs (Intel Xeon)."]}}